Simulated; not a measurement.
{"material": "amorphous Ho₀.₉Zr₀.₁O₁.₁₃N₀.₂₈ on GaN", "family": "amorphous insulators on GaN and silicon carbide", "design": {"channel": "GaN", "host": "Ho", "guest": "Zr", "share": 0.1, "nitrogen": 0.2}, "what": "one periodic stack of amorphous Ho₀.₉Zr₀.₁O₁.₁₃N₀.₂₈ and GaN(0001), with two interfaces", "formula": "Ga120Ho40Zr4H18N134O56", "method": "Quenched from the melt with the learned potential PET-MAD, and partly relaxed in r²SCAN (our DFT code) with the channel's inner planes held. The barriers use this stack's line-up, HSE06 edges for the channel, and dielectric-dependent PBE0 edges for the vibrating glass. The channel is two mirrored halves, whose backs are capped with hydrogen and face each other across a gap.", "check_against_measurements": {"summary": "Barriers for holes were compared with 18 photoemission values from three groups, mostly of simple oxides on GaN. A change of insulator within one group's values was 0.63 eV off, against 1.03 eV for predicting no change, but among the metal oxides alone it was hardly better than predicting no change. Barriers for electrons failed the same check (1.6 eV off, no better than no change), and oxynitrides, the interface's own dipole and the other properties are unchecked.", "properties": {"barrier for holes": {"bar": "missed, with an error in a change of 0.63 eV, where 0.5 was allowed and predicting no change gives 1.03", "least_change_taken_as_resolved": "0.65 eV"}}, "failed": {"barrier for electrons": "an error in a change of 1.63 eV, against a bar of 0.50 and 1.60 for predicting no change"}}, "known_limit": "Against 12 measured cases on GaN and SiC, ten of this method's conduction edges were within about 0.8 eV, as often high as low. MgO's was about 3 eV too low, and that of an oxide of Al and Ti 1.5 eV too high. So a change in the barrier for electrons between insulators was no better than predicting none. Where our DFT code holds a lanthanide's 4f shell in the core, it uses pslibrary's PAW files with an added f projector. That projector was set by agreement with VASP, so a repeat in VASP isn't wholly independent.", "caveats": ["The learned potential treated Ho as Y. DFT has Ho with its 4f shell in the core, so the edges leave out any 4f levels.", "By our own rule, a cell is partly crystallised if its cations' strongest Bragg peak is over half a perfect crystal's. Glassy ones have 0.15 to 0.4 of it, and some lie between.", "The hybrid's gaps of these glasses can miss those of real films by about 2 eV either way. Silica's is 9.9 eV against a measured 8.9 (Afanas'ev and Stesmans, 2000), and MgO's barriers on GaN are 2.3 eV for holes and 0.1 for electrons, against a measured 1.2 and 2.8 (Supardan and colleagues, 2019)."], "quench_ps": 13.8, "partly_crystallised": false, "strongest_bragg_peak_of_the_cations": 0.387, "barriers_ev": {"electrons": 1.963, "holes": -1.086}, "r2scan_gap_at_one_k_point_ev": 0.491, "largest_force_left_ev_angstrom": 0.025, "structure_from_learned_potential": {"lattice_angstrom": [[9.567, 5.524, 0.0], [-9.567, 5.524, 0.0], [0.0, 0.0, 48.607]], "sites_fractional": [["Ga", 0.0152, 0.5072, 0.5752], ["Ga", 0.1639, 0.8373, 0.5766], ["Ga", 0.9965, 0.9979, 0.5796], ["Ga", 0.1633, 0.3309, 0.5753], ["Ga", 0.3454, 0.6624, 0.5823], ["Ga", 0.3328, 0.1653, 0.5693], ["Ga", 0.4977, 0.4941, 0.5783], ["Ga", 0.6693, 0.8317, 0.5702], ["Ga", 0.4977, 0.9929, 0.5803], ["Ga", 0.6614, 0.3258, 0.5776], ["Ga", 0.8333, 0.6548, 0.5792], ["Ga", 0.8334, 0.1736, 0.5778], ["N", 0.1825, 0.6777, 0.5643], ["N", 0.3363, 0.9996, 0.564], ["N", 0.1623, 0.1598, 0.5637], ["N", 0.3344, 0.4974, 0.5643], ["N", 0.5013, 0.8306, 0.5646], ["N", 0.5003, 0.3324, 0.563], ["N", 0.6677, 0.6615, 0.5654], ["N", 0.8346, 0.0039, 0.5647], ["N", 0.6607, 0.1588, 0.5647], ["N", 0.8345, 0.4925, 0.5644], ["N", 0.9919, 0.8297, 0.5648], ["N", 0.9999, 0.3332, 0.5625], ["Ga", 0.1699, 0.6684, 0.5242], ["Ga", 0.3341, 0.9979, 0.5231], ["Ga", 0.1643, 0.1656, 0.5228], ["Ga", 0.3337, 0.5011, 0.5242], ["Ga", 0.4974, 0.8326, 0.5238], ["Ga", 0.502, 0.335, 0.5226], ["Ga", 0.6672, 0.6642, 0.5235], ["Ga", 0.8354, 0.0027, 0.5234], ["Ga", 0.6656, 0.1652, 0.5244], ["Ga", 0.8338, 0.4989, 0.5241], ["Ga", 0.9984, 0.8327, 0.5243], ["Ga", 0.9995, 0.3335, 0.523], ["N", 0.0, 0.5, 0.5106], ["N", 0.1667, 0.8333, 0.5106], ["N", 0.0, 0.0, 0.5106], ["N", 0.1667, 0.3333, 0.5106], ["N", 0.3333, 0.6667, 0.5106], ["N", 0.3333, 0.1667, 0.5106], ["N", 0.5, 0.5, 0.5106], ["N", 0.6667, 0.8333, 0.5106], ["N", 0.5, 0.0, 0.5106], ["N", 0.6667, 0.3333, 0.5106], ["N", 0.8333, 0.6667, 0.5106], ["N", 0.8333, 0.1667, 0.5106], ["Ga", 0.0, 0.5, 0.4704], ["Ga", 0.1667, 0.8333, 0.4704], ["Ga", 0.0, 0.0, 0.4704], ["Ga", 0.1667, 0.3333, 0.4704], ["Ga", 0.3333, 0.6667, 0.4704], ["Ga", 0.3333, 0.1667, 0.4704], ["Ga", 0.5, 0.5, 0.4704], ["Ga", 0.6667, 0.8333, 0.4704], ["Ga", 0.5, 0.0, 0.4704], ["Ga", 0.6667, 0.3333, 0.4704], ["Ga", 0.8333, 0.6667, 0.4704], ["Ga", 0.8333, 0.1667, 0.4704], ["N", 0.1667, 0.6667, 0.4572], ["N", 0.3333, 1.0, 0.4572], ["N", 0.1667, 0.1667, 0.4572], ["N", 0.3333, 0.5, 0.4572], ["N", 0.5, 0.8333, 0.4572], ["N", 0.5, 0.3333, 0.4572], ["N", 0.6667, 0.6667, 0.4572], ["N", 0.8333, 1.0, 0.4572], ["N", 0.6667, 0.1667, 0.4572], ["N", 0.8333, 0.5, 0.4572], ["N", 0.0, 0.8333, 0.4572], ["N", 1.0, 0.3333, 0.4572], ["Ga", 0.1667, 0.6667, 0.4169], ["Ga", 0.3333, 1.0, 0.4169], ["Ga", 0.1667, 0.1667, 0.4169], ["Ga", 0.3333, 0.5, 0.4169], ["Ga", 0.5, 0.8333, 0.4169], ["Ga", 0.5, 0.3333, 0.4169], ["Ga", 0.6667, 0.6667, 0.4169], ["Ga", 0.8333, 1.0, 0.4169], ["Ga", 0.6667, 0.1667, 0.4169], ["Ga", 0.8333, 0.5, 0.4169], ["Ga", 0.0, 0.8333, 0.4169], ["Ga", 1.0, 0.3333, 0.4169], ["N", 0.0, 0.5, 0.4038], ["N", 0.1667, 0.8333, 0.4038], ["N", 0.0, 0.0, 0.4038], ["N", 0.1667, 0.3333, 0.4038], ["N", 0.3333, 0.6667, 0.4038], ["N", 0.3333, 0.1667, 0.4038], ["N", 0.5, 0.5, 0.4038], ["N", 0.6667, 0.8333, 0.4038], ["N", 0.5, 0.0, 0.4038], ["N", 0.6667, 0.3333, 0.4038], ["N", 0.8333, 0.6667, 0.4038], ["N", 0.8333, 0.1667, 0.4038], ["Ga", 0.0, 0.5, 0.3635], ["Ga", 0.1667, 0.8333, 0.3635], ["Ga", 0.0, 0.0, 0.3635], ["Ga", 0.1667, 0.3333, 0.3635], ["Ga", 0.3333, 0.6667, 0.3635], ["Ga", 0.3333, 0.1667, 0.3635], ["Ga", 0.5, 0.5, 0.3635], ["Ga", 0.6667, 0.8333, 0.3635], ["Ga", 0.5, 0.0, 0.3635], ["Ga", 0.6667, 0.3333, 0.3635], ["Ga", 0.8333, 0.6667, 0.3635], ["Ga", 0.8333, 0.1667, 0.3635], ["N", 0.1667, 0.6667, 0.3503], ["N", 0.3333, 1.0, 0.3503], ["N", 0.1667, 0.1667, 0.3503], ["N", 0.3333, 0.5, 0.3503], ["N", 0.5, 0.8333, 0.3503], ["N", 0.5, 0.3333, 0.3503], ["N", 0.6667, 0.6667, 0.3503], ["N", 0.8333, 1.0, 0.3503], ["N", 0.6667, 0.1667, 0.3503], ["N", 0.8333, 0.5, 0.3503], ["N", 0.0, 0.8333, 0.3503], ["N", 1.0, 0.3333, 0.3503], ["H", 0.3333, 1.0, 0.3294], ["H", 0.1667, 0.1667, 0.3294], ["H", 0.3333, 0.5, 0.3294], ["H", 0.5, 0.8333, 0.3294], ["H", 0.6667, 0.6667, 0.3294], ["H", 0.6667, 0.1667, 0.3294], ["H", 0.8333, 0.5, 0.3294], ["H", 0.0, 0.8333, 0.3294], ["H", 1.0, 0.3333, 0.3294], ["Ga", 0.001, 0.5055, 0.9973], ["Ga", 0.1625, 0.849, 0.9997], ["Ga", 0.0195, 0.9891, 0.9969], ["Ga", 0.1652, 0.3325, 0.9967], ["Ga", 0.334, 0.6696, 0.0066], ["Ga", 0.3413, 0.1789, 0.9983], ["Ga", 0.5014, 0.5086, 0.999], ["Ga", 0.6731, 0.8381, 0.9982], ["Ga", 0.4936, 0.9946, 0.9991], ["Ga", 0.6672, 0.3279, 0.0122], ["Ga", 0.8246, 0.662, 0.0014], ["Ga", 0.8396, 0.1661, 0.9998], ["N", 0.1677, 0.6759, 0.0112], ["N", 0.3368, 0.0082, 0.0132], ["N", 0.1695, 0.17, 0.0115], ["N", 0.3298, 0.4987, 0.0124], ["N", 0.5035, 0.8351, 0.0134], ["N", 0.5066, 0.3444, 0.0148], ["N", 0.6633, 0.6704, 0.0138], ["N", 0.8463, 0.001, 0.0111], ["N", 0.6657, 0.1581, 0.0135], ["N", 0.8354, 0.4983, 0.0141], ["N", 0.9894, 0.8211, 0.0161], ["N", 0.0034, 0.3396, 0.0117], ["Ga", 0.165, 0.6684, 0.0533], ["Ga", 0.3338, 0.0013, 0.0531], ["Ga", 0.1659, 0.1663, 0.0522], ["Ga", 0.3325, 0.4976, 0.0536], ["Ga", 0.5026, 0.8349, 0.054], ["Ga", 0.497, 0.3343, 0.0549], ["Ga", 0.6663, 0.6675, 0.0534], ["Ga", 0.8363, 0.9991, 0.052], ["Ga", 0.6666, 0.1615, 0.0547], ["Ga", 0.8373, 0.5038, 0.0548], ["Ga", 0.9988, 0.8331, 0.0546], ["Ga", 0.0013, 0.3345, 0.0524], ["N", 0.0, 0.5, 0.0666], ["N", 0.1667, 0.8333, 0.0666], ["N", 0.0, 0.0, 0.0666], ["N", 0.1667, 0.3333, 0.0666], ["N", 0.3333, 0.6667, 0.0666], ["N", 0.3333, 0.1667, 0.0666], ["N", 0.5, 0.5, 0.0666], ["N", 0.6667, 0.8333, 0.0666], ["N", 0.5, 0.0, 0.0666], ["N", 0.6667, 0.3333, 0.0666], ["N", 0.8333, 0.6667, 0.0666], ["N", 0.8333, 0.1667, 0.0666], ["Ga", 0.0, 0.5, 0.1069], ["Ga", 0.1667, 0.8333, 0.1069], ["Ga", 0.0, 0.0, 0.1069], ["Ga", 0.1667, 0.3333, 0.1069], ["Ga", 0.3333, 0.6667, 0.1069], ["Ga", 0.3333, 0.1667, 0.1069], ["Ga", 0.5, 0.5, 0.1069], ["Ga", 0.6667, 0.8333, 0.1069], ["Ga", 0.5, 0.0, 0.1069], ["Ga", 0.6667, 0.3333, 0.1069], ["Ga", 0.8333, 0.6667, 0.1069], ["Ga", 0.8333, 0.1667, 0.1069], ["N", 0.1667, 0.6667, 0.12], ["N", 0.3333, 1.0, 0.12], ["N", 0.1667, 0.1667, 0.12], ["N", 0.3333, 0.5, 0.12], ["N", 0.5, 0.8333, 0.12], ["N", 0.5, 0.3333, 0.12], ["N", 0.6667, 0.6667, 0.12], ["N", 0.8333, 1.0, 0.12], ["N", 0.6667, 0.1667, 0.12], ["N", 0.8333, 0.5, 0.12], ["N", 0.0, 0.8333, 0.12], ["N", 1.0, 0.3333, 0.12], ["Ga", 0.1667, 0.6667, 0.1603], ["Ga", 0.3333, 1.0, 0.1603], ["Ga", 0.1667, 0.1667, 0.1603], ["Ga", 0.3333, 0.5, 0.1603], ["Ga", 0.5, 0.8333, 0.1603], ["Ga", 0.5, 0.3333, 0.1603], ["Ga", 0.6667, 0.6667, 0.1603], ["Ga", 0.8333, 1.0, 0.1603], ["Ga", 0.6667, 0.1667, 0.1603], ["Ga", 0.8333, 0.5, 0.1603], ["Ga", 0.0, 0.8333, 0.1603], ["Ga", 1.0, 0.3333, 0.1603], ["N", 0.0, 0.5, 0.1735], ["N", 0.1667, 0.8333, 0.1735], ["N", 0.0, 0.0, 0.1735], ["N", 0.1667, 0.3333, 0.1735], ["N", 0.3333, 0.6667, 0.1735], ["N", 0.3333, 0.1667, 0.1735], ["N", 0.5, 0.5, 0.1735], ["N", 0.6667, 0.8333, 0.1735], ["N", 0.5, 0.0, 0.1735], ["N", 0.6667, 0.3333, 0.1735], ["N", 0.8333, 0.6667, 0.1735], ["N", 0.8333, 0.1667, 0.1735], ["Ga", 0.0, 0.5, 0.2137], ["Ga", 0.1667, 0.8333, 0.2137], ["Ga", 0.0, 0.0, 0.2137], ["Ga", 0.1667, 0.3333, 0.2137], ["Ga", 0.3333, 0.6667, 0.2137], ["Ga", 0.3333, 0.1667, 0.2137], ["Ga", 0.5, 0.5, 0.2137], ["Ga", 0.6667, 0.8333, 0.2137], ["Ga", 0.5, 0.0, 0.2137], ["Ga", 0.6667, 0.3333, 0.2137], ["Ga", 0.8333, 0.6667, 0.2137], ["Ga", 0.8333, 0.1667, 0.2137], ["N", 0.1667, 0.6667, 0.2269], ["N", 0.3333, 1.0, 0.2269], ["N", 0.1667, 0.1667, 0.2269], ["N", 0.3333, 0.5, 0.2269], ["N", 0.5, 0.8333, 0.2269], ["N", 0.5, 0.3333, 0.2269], ["N", 0.6667, 0.6667, 0.2269], ["N", 0.8333, 1.0, 0.2269], ["N", 0.6667, 0.1667, 0.2269], ["N", 0.8333, 0.5, 0.2269], ["N", 0.0, 0.8333, 0.2269], ["N", 1.0, 0.3333, 0.2269], ["H", 0.3333, 1.0, 0.2479], ["H", 0.1667, 0.1667, 0.2479], ["H", 0.3333, 0.5, 0.2479], ["H", 0.5, 0.8333, 0.2479], ["H", 0.6667, 0.6667, 0.2479], ["H", 0.6667, 0.1667, 0.2479], ["H", 0.8333, 0.5, 0.2479], ["H", 0.0, 0.8333, 0.2479], ["H", 1.0, 0.3333, 0.2479], ["O", 0.863, 0.0706, 0.6725], ["Zr", 0.0371, 0.8628, 0.8159], ["Ho", 0.2193, 0.73, 0.6323], ["O", 0.1282, 0.9633, 0.78], ["Ho", 0.2623, 0.9704, 0.8722], ["O", 0.7047, 0.9952, 0.848], ["O", 0.3905, 0.232, 0.7432], ["Ho", 0.215, 0.1632, 0.6933], ["O", 0.6421, 0.3125, 0.6151], ["O", 0.0824, 0.1456, 0.7279], ["Ho", 0.6341, 0.3923, 0.9521], ["O", 0.6385, 0.1659, 0.7236], ["O", 0.3358, 0.1661, 0.9038], ["O", 0.0449, 0.9369, 0.6815], ["Ho", 0.105, 0.3261, 0.7478], ["O", 0.8502, 0.8269, 0.7372], ["O", 0.1643, 0.2762, 0.7882], ["O", 0.0701, 0.6987, 0.7945], ["O", 0.6937, 0.9006, 0.9049], ["Ho", 0.8239, 0.8866, 0.695], ["Ho", 0.1764, 0.8477, 0.6956], ["O", 0.2506, 0.5307, 0.7257], ["N", 0.556, 0.1719, 0.7881], ["O", 0.0305, 0.8975, 0.8607], ["Ho", 0.7555, 0.2465, 0.7623], ["O", 0.3349, 0.8038, 0.8713], ["Ho", 0.8435, 0.6242, 0.7386], ["O", 0.4689, 0.9638, 0.9616], ["O", 0.1666, 0.344, 0.9579], ["Ho", 0.5118, 0.1409, 0.6468], ["O", 0.919, 0.1944, 0.8977], ["Ho", 0.4766, 0.5798, 0.7116], ["N", 0.0463, 0.6582, 0.7222], ["N", 0.7002, 0.3538, 0.6703], ["Ho", 0.5422, 0.3067, 0.7063], ["O", 0.9972, 0.5261, 0.9596], ["Ho", 0.0839, 0.5223, 0.6951], ["O", 0.8558, 0.7342, 0.9111], ["O", 0.9762, 0.3591, 0.6621], ["Ho", 0.6472, 0.6963, 0.9294], ["O", 0.4908, 0.4634, 0.6153], ["O", 0.0696, 0.4994, 0.9038], ["N", 0.6162, 0.2115, 0.925], ["Ho", 0.9683, 0.8187, 0.6405], ["O", 0.4366, 0.6486, 0.9087], ["Ho", 0.3031, 0.4593, 0.8137], ["O", 0.4407, 0.6878, 0.8313], ["Ho", 0.3463, 0.0487, 0.7667], ["N", 0.7939, 0.4644, 0.7723], ["Ho", 0.259, 0.6836, 0.9085], ["Ho", 0.3392, 0.0419, 0.9407], ["Ho", 0.8624, 0.4169, 0.6328], ["O", 0.7045, 0.7361, 0.8617], ["O", 0.4892, 0.129, 0.8622], ["O", 0.9448, 0.3479, 0.7233], ["Ho", 0.8557, 0.655, 0.8698], ["O", 0.7589, 0.4194, 0.8738], ["O", 0.0524, 0.6816, 0.6624], ["Ho", 0.9886, 0.337, 0.9352], ["O", 0.8969, 0.1634, 0.7694], ["O", 0.0319, 0.5986, 0.8484], ["Ho", 0.6428, 0.5128, 0.6486], ["O", 0.7924, 0.6239, 0.9642], ["O", 0.608, 0.0427, 0.668], ["N", 0.4008, 0.2393, 0.9624], ["N", 0.1157, 0.9282, 0.9679], ["O", 0.8472, 0.2095, 0.6153], ["Ho", 0.9605, 0.3819, 0.8655], ["Ho", 0.4897, 0.9519, 0.7078], ["O", 0.7527, 0.7394, 0.661], ["Ho", 0.6795, 0.7307, 0.8176], ["O", 0.154, 0.8666, 0.6137], ["O", 0.9674, 0.0005, 0.6176], ["O", 0.2172, 0.5669, 0.792], ["Zr", 0.9844, 0.1769, 0.6396], ["O", 0.1992, 0.8439, 0.9158], ["Ho", 0.6659, 0.0303, 0.9364], ["O", 0.1565, 0.259, 0.6631], ["Ho", 0.9958, 0.7315, 0.9412], ["O", 0.6682, 0.8497, 0.961], ["Ho", 0.2374, 0.7141, 0.8277], ["N", 0.379, 0.6631, 0.6214], ["O", 0.5857, 0.8069, 0.6984], ["Ho", 0.7959, 0.2219, 0.6892], ["N", 0.8998, 0.941, 0.8092], ["Ho", 0.3458, 0.3546, 0.9328], ["O", 0.8314, 0.1776, 0.9625], ["O", 0.0583, 0.5375, 0.6118], ["Ho", 0.9684, 0.1879, 0.8125], ["Ho", 0.1905, 0.6777, 0.7556], ["O", 0.4694, 0.9613, 0.6179], ["O", 0.5223, 0.5158, 0.8022], ["Ho", 0.5385, 0.8349, 0.6507], ["Ho", 0.9723, 0.0021, 0.7629], ["O", 0.1171, 0.3477, 0.843], ["O", 0.5056, 0.5231, 0.9613], ["N", 0.848, 0.3109, 0.8209], ["N", 0.6122, 0.5111, 0.7321], ["Ho", 0.6248, 0.1375, 0.8286], ["O", 0.1481, 0.3047, 0.612], ["N", 0.4488, 0.4338, 0.6778], ["O", 0.2447, 0.917, 0.8282], ["N", 0.37, 0.0856, 0.6859], ["Ho", 0.5543, 0.3891, 0.7724], ["Ho", 0.5333, 0.7916, 0.8699], ["Zr", 0.898, 0.5171, 0.8084], ["O", 0.83, 0.6219, 0.6169], ["O", 0.336, 0.7859, 0.6737], ["O", 0.5666, 0.4452, 0.9147], ["Ho", 0.8621, 0.9871, 0.8752], ["Ho", 0.3178, 0.442, 0.6393], ["O", 0.8398, 0.6598, 0.8227], ["Zr", 0.5692, 0.2815, 0.8914], ["N", 0.3281, 0.8824, 0.7394]]}, "structure_after_r2scan": {"lattice_angstrom": [[9.567, 5.524, 0.0], [-9.567, 5.524, 0.0], [0.0, 0.0, 48.607]], "sites_fractional": [["Ga", 0.0121, 0.507, 0.5758], ["Ga", 0.1622, 0.8371, 0.5772], ["Ga", 0.9948, 0.9973, 0.5803], ["Ga", 0.1617, 0.3313, 0.5763], ["Ga", 0.3431, 0.6626, 0.5829], ["Ga", 0.3319, 0.1663, 0.5703], ["Ga", 0.495, 0.4934, 0.5791], ["Ga", 0.6671, 0.832, 0.5714], ["Ga", 0.4963, 0.9939, 0.5807], ["Ga", 0.6604, 0.3261, 0.5777], ["Ga", 0.8316, 0.6556, 0.5796], ["Ga", 0.8321, 0.1736, 0.5782], ["N", 0.1797, 0.6772, 0.5645], ["N", 0.3342, 1.0, 0.5642], ["N", 0.1611, 0.1602, 0.5641], ["N", 0.3327, 0.4972, 0.5645], ["N", 0.4996, 0.8311, 0.5647], ["N", 0.4992, 0.333, 0.563], ["N", 0.6653, 0.6617, 0.5656], ["N", 0.8333, 0.0036, 0.5649], ["N", 0.66, 0.1592, 0.5646], ["N", 0.8329, 0.4935, 0.5643], ["N", 0.9908, 0.8301, 0.5648], ["N", 0.9989, 0.3339, 0.5627], ["Ga", 0.1697, 0.6685, 0.5247], ["Ga", 0.3339, 0.9981, 0.5236], ["Ga", 0.1641, 0.1657, 0.5235], ["Ga", 0.3334, 0.5009, 0.5247], ["Ga", 0.4973, 0.8327, 0.5243], ["Ga", 0.5018, 0.3351, 0.5231], ["Ga", 0.6669, 0.6643, 0.5241], ["Ga", 0.835, 0.0025, 0.524], ["Ga", 0.6655, 0.1652, 0.5247], ["Ga", 0.8336, 0.4991, 0.5244], ["Ga", 0.9982, 0.8327, 0.5247], ["Ga", 0.9995, 0.3337, 0.5235], ["N", 0.0, 0.5, 0.5106], ["N", 0.1667, 0.8333, 0.5106], ["N", 0.0, 0.0, 0.5106], ["N", 0.1667, 0.3333, 0.5106], ["N", 0.3333, 0.6667, 0.5106], ["N", 0.3333, 0.1667, 0.5106], ["N", 0.5, 0.5, 0.5106], ["N", 0.6667, 0.8333, 0.5106], ["N", 0.5, 0.0, 0.5106], ["N", 0.6667, 0.3333, 0.5106], ["N", 0.8333, 0.6667, 0.5106], ["N", 0.8333, 0.1667, 0.5106], ["Ga", 0.0, 0.5, 0.4704], ["Ga", 0.1667, 0.8333, 0.4704], ["Ga", 0.0, 0.0, 0.4704], ["Ga", 0.1667, 0.3333, 0.4704], ["Ga", 0.3333, 0.6667, 0.4704], ["Ga", 0.3333, 0.1667, 0.4704], ["Ga", 0.5, 0.5, 0.4704], ["Ga", 0.6667, 0.8333, 0.4704], ["Ga", 0.5, 0.0, 0.4704], ["Ga", 0.6667, 0.3333, 0.4704], ["Ga", 0.8333, 0.6667, 0.4704], ["Ga", 0.8333, 0.1667, 0.4704], ["N", 0.1667, 0.6667, 0.4572], ["N", 0.3333, 1.0, 0.4572], ["N", 0.1667, 0.1667, 0.4572], ["N", 0.3333, 0.5, 0.4572], ["N", 0.5, 0.8333, 0.4572], ["N", 0.5, 0.3333, 0.4572], ["N", 0.6667, 0.6667, 0.4572], ["N", 0.8333, 1.0, 0.4572], ["N", 0.6667, 0.1667, 0.4572], ["N", 0.8333, 0.5, 0.4572], ["N", 0.0, 0.8333, 0.4572], ["N", 1.0, 0.3333, 0.4572], ["Ga", 0.1667, 0.6667, 0.4169], ["Ga", 0.3333, 1.0, 0.4169], ["Ga", 0.1667, 0.1667, 0.4169], ["Ga", 0.3333, 0.5, 0.4169], ["Ga", 0.5, 0.8333, 0.4169], ["Ga", 0.5, 0.3333, 0.4169], ["Ga", 0.6667, 0.6667, 0.4169], ["Ga", 0.8333, 1.0, 0.4169], ["Ga", 0.6667, 0.1667, 0.4169], ["Ga", 0.8333, 0.5, 0.4169], ["Ga", 0.0, 0.8333, 0.4169], ["Ga", 1.0, 0.3333, 0.4169], ["N", 0.0, 0.5, 0.4038], ["N", 0.1667, 0.8333, 0.4038], ["N", 0.0, 0.0, 0.4038], ["N", 0.1667, 0.3333, 0.4038], ["N", 0.3333, 0.6667, 0.4038], ["N", 0.3333, 0.1667, 0.4038], ["N", 0.5, 0.5, 0.4038], ["N", 0.6667, 0.8333, 0.4038], ["N", 0.5, 0.0, 0.4038], ["N", 0.6667, 0.3333, 0.4038], ["N", 0.8333, 0.6667, 0.4038], ["N", 0.8333, 0.1667, 0.4038], ["Ga", 0.0, 0.5, 0.3635], ["Ga", 0.1667, 0.8333, 0.3635], ["Ga", 0.0, 0.0, 0.3635], ["Ga", 0.1667, 0.3333, 0.3635], ["Ga", 0.3333, 0.6667, 0.3635], ["Ga", 0.3333, 0.1667, 0.3635], ["Ga", 0.5, 0.5, 0.3635], ["Ga", 0.6667, 0.8333, 0.3635], ["Ga", 0.5, 0.0, 0.3635], ["Ga", 0.6667, 0.3333, 0.3635], ["Ga", 0.8333, 0.6667, 0.3635], ["Ga", 0.8333, 0.1667, 0.3635], ["N", 0.1667, 0.6667, 0.3503], ["N", 0.3333, 1.0, 0.3503], ["N", 0.1667, 0.1667, 0.3503], ["N", 0.3333, 0.5, 0.3503], ["N", 0.5, 0.8333, 0.3503], ["N", 0.5, 0.3333, 0.3503], ["N", 0.6667, 0.6667, 0.3503], ["N", 0.8333, 1.0, 0.3503], ["N", 0.6667, 0.1667, 0.3503], ["N", 0.8333, 0.5, 0.3503], ["N", 0.0, 0.8333, 0.3503], ["N", 1.0, 0.3333, 0.3503], ["H", 0.3333, 1.0, 0.3294], ["H", 0.1667, 0.1667, 0.3294], ["H", 0.3333, 0.5, 0.3294], ["H", 0.5, 0.8333, 0.3294], ["H", 0.6667, 0.6667, 0.3294], ["H", 0.6667, 0.1667, 0.3294], ["H", 0.8333, 0.5, 0.3294], ["H", 0.0, 0.8333, 0.3294], ["H", 1.0, 0.3333, 0.3294], ["Ga", 0.0026, 0.5065, 0.9966], ["Ga", 0.1606, 0.8487, 0.999], ["Ga", 0.0184, 0.989, 0.9964], ["Ga", 0.164, 0.3317, 0.9962], ["Ga", 0.3344, 0.6706, 0.0059], ["Ga", 0.3403, 0.1792, 0.9979], ["Ga", 0.5009, 0.5093, 0.9982], ["Ga", 0.6729, 0.8383, 0.9972], ["Ga", 0.4923, 0.9943, 0.9984], ["Ga", 0.6683, 0.3294, 0.011], ["Ga", 0.8246, 0.6603, 0.0011], ["Ga", 0.8381, 0.1668, 0.9992], ["N", 0.1682, 0.6765, 0.0113], ["N", 0.3354, 0.0076, 0.013], ["N", 0.1685, 0.1697, 0.0116], ["N", 0.3293, 0.4989, 0.0121], ["N", 0.5039, 0.8356, 0.0131], ["N", 0.5074, 0.3453, 0.0143], ["N", 0.6634, 0.6708, 0.0133], ["N", 0.8455, 0.0019, 0.0107], ["N", 0.6645, 0.1586, 0.0132], ["N", 0.8372, 0.4979, 0.0142], ["N", 0.9886, 0.8212, 0.016], ["N", 0.003, 0.3395, 0.0115], ["Ga", 0.165, 0.6686, 0.0529], ["Ga", 0.3335, 0.0012, 0.0527], ["Ga", 0.1657, 0.1664, 0.052], ["Ga", 0.3322, 0.4976, 0.0532], ["Ga", 0.5027, 0.8351, 0.0535], ["Ga", 0.4975, 0.3346, 0.0543], ["Ga", 0.6662, 0.6678, 0.0529], ["Ga", 0.8364, 0.9992, 0.0515], ["Ga", 0.6664, 0.1618, 0.0542], ["Ga", 0.8373, 0.5035, 0.0544], ["Ga", 0.9985, 0.8329, 0.0543], ["Ga", 0.0012, 0.3346, 0.052], ["N", 0.0, 0.5, 0.0666], ["N", 0.1667, 0.8333, 0.0666], ["N", 0.0, 0.0, 0.0666], ["N", 0.1667, 0.3333, 0.0666], ["N", 0.3333, 0.6667, 0.0666], ["N", 0.3333, 0.1667, 0.0666], ["N", 0.5, 0.5, 0.0666], ["N", 0.6667, 0.8333, 0.0666], ["N", 0.5, 0.0, 0.0666], ["N", 0.6667, 0.3333, 0.0666], ["N", 0.8333, 0.6667, 0.0666], ["N", 0.8333, 0.1667, 0.0666], ["Ga", 0.0, 0.5, 0.1069], ["Ga", 0.1667, 0.8333, 0.1069], ["Ga", 0.0, 0.0, 0.1069], ["Ga", 0.1667, 0.3333, 0.1069], ["Ga", 0.3333, 0.6667, 0.1069], ["Ga", 0.3333, 0.1667, 0.1069], ["Ga", 0.5, 0.5, 0.1069], ["Ga", 0.6667, 0.8333, 0.1069], ["Ga", 0.5, 0.0, 0.1069], ["Ga", 0.6667, 0.3333, 0.1069], ["Ga", 0.8333, 0.6667, 0.1069], ["Ga", 0.8333, 0.1667, 0.1069], ["N", 0.1667, 0.6667, 0.12], ["N", 0.3333, 1.0, 0.12], ["N", 0.1667, 0.1667, 0.12], ["N", 0.3333, 0.5, 0.12], ["N", 0.5, 0.8333, 0.12], ["N", 0.5, 0.3333, 0.12], ["N", 0.6667, 0.6667, 0.12], ["N", 0.8333, 1.0, 0.12], ["N", 0.6667, 0.1667, 0.12], ["N", 0.8333, 0.5, 0.12], ["N", 0.0, 0.8333, 0.12], ["N", 1.0, 0.3333, 0.12], ["Ga", 0.1667, 0.6667, 0.1603], ["Ga", 0.3333, 1.0, 0.1603], ["Ga", 0.1667, 0.1667, 0.1603], ["Ga", 0.3333, 0.5, 0.1603], ["Ga", 0.5, 0.8333, 0.1603], ["Ga", 0.5, 0.3333, 0.1603], ["Ga", 0.6667, 0.6667, 0.1603], ["Ga", 0.8333, 1.0, 0.1603], ["Ga", 0.6667, 0.1667, 0.1603], ["Ga", 0.8333, 0.5, 0.1603], ["Ga", 0.0, 0.8333, 0.1603], ["Ga", 1.0, 0.3333, 0.1603], ["N", 0.0, 0.5, 0.1735], ["N", 0.1667, 0.8333, 0.1735], ["N", 0.0, 0.0, 0.1735], ["N", 0.1667, 0.3333, 0.1735], ["N", 0.3333, 0.6667, 0.1735], ["N", 0.3333, 0.1667, 0.1735], ["N", 0.5, 0.5, 0.1735], ["N", 0.6667, 0.8333, 0.1735], ["N", 0.5, 0.0, 0.1735], ["N", 0.6667, 0.3333, 0.1735], ["N", 0.8333, 0.6667, 0.1735], ["N", 0.8333, 0.1667, 0.1735], ["Ga", 0.0, 0.5, 0.2137], ["Ga", 0.1667, 0.8333, 0.2137], ["Ga", 0.0, 0.0, 0.2137], ["Ga", 0.1667, 0.3333, 0.2137], ["Ga", 0.3333, 0.6667, 0.2137], ["Ga", 0.3333, 0.1667, 0.2137], ["Ga", 0.5, 0.5, 0.2137], ["Ga", 0.6667, 0.8333, 0.2137], ["Ga", 0.5, 0.0, 0.2137], ["Ga", 0.6667, 0.3333, 0.2137], ["Ga", 0.8333, 0.6667, 0.2137], ["Ga", 0.8333, 0.1667, 0.2137], ["N", 0.1667, 0.6667, 0.2269], ["N", 0.3333, 1.0, 0.2269], ["N", 0.1667, 0.1667, 0.2269], ["N", 0.3333, 0.5, 0.2269], ["N", 0.5, 0.8333, 0.2269], ["N", 0.5, 0.3333, 0.2269], ["N", 0.6667, 0.6667, 0.2269], ["N", 0.8333, 1.0, 0.2269], ["N", 0.6667, 0.1667, 0.2269], ["N", 0.8333, 0.5, 0.2269], ["N", 0.0, 0.8333, 0.2269], ["N", 1.0, 0.3333, 0.2269], ["H", 0.3333, 1.0, 0.2479], ["H", 0.1667, 0.1667, 0.2479], ["H", 0.3333, 0.5, 0.2479], ["H", 0.5, 0.8333, 0.2479], ["H", 0.6667, 0.6667, 0.2479], ["H", 0.6667, 0.1667, 0.2479], ["H", 0.8333, 0.5, 0.2479], ["H", 0.0, 0.8333, 0.2479], ["H", 1.0, 0.3333, 0.2479], ["O", 0.852, 0.0631, 0.6725], ["Zr", 0.023, 0.8603, 0.8168], ["Ho", 0.21, 0.725, 0.6332], ["O", 0.1157, 0.9619, 0.7811], ["Ho", 0.249, 0.9615, 0.8724], ["O", 0.6817, 0.9885, 0.8487], ["O", 0.3793, 0.226, 0.7424], ["Ho", 0.2025, 0.1505, 0.6949], ["O", 0.6391, 0.3103, 0.6147], ["O", 0.0709, 0.1408, 0.7291], ["Ho", 0.6234, 0.3929, 0.9508], ["O", 0.6289, 0.1681, 0.7235], ["O", 0.325, 0.1647, 0.9042], ["O", 0.0369, 0.932, 0.6829], ["Ho", 0.0922, 0.3215, 0.748], ["O", 0.8407, 0.8268, 0.7384], ["O", 0.1541, 0.2805, 0.7885], ["O", 0.0549, 0.691, 0.7951], ["O", 0.6792, 0.8966, 0.9047], ["Ho", 0.8141, 0.8811, 0.6958], ["Ho", 0.1639, 0.8382, 0.6964], ["O", 0.2354, 0.5249, 0.7254], ["N", 0.5427, 0.1655, 0.7879], ["O", 0.0172, 0.8891, 0.8617], ["Ho", 0.7424, 0.2438, 0.7626], ["O", 0.3162, 0.7928, 0.8719], ["Ho", 0.8303, 0.6236, 0.7398], ["O", 0.4676, 0.9642, 0.9611], ["O", 0.1609, 0.3393, 0.9575], ["Ho", 0.5053, 0.1407, 0.6475], ["O", 0.8992, 0.1884, 0.8987], ["Ho", 0.4667, 0.5795, 0.7119], ["N", 0.0293, 0.6499, 0.7227], ["N", 0.6908, 0.3484, 0.67], ["Ho", 0.5332, 0.3084, 0.7061], ["O", 0.0096, 0.5329, 0.959], ["Ho", 0.068, 0.5132, 0.6969], ["O", 0.8421, 0.7256, 0.912], ["O", 0.9673, 0.3509, 0.6624], ["Ho", 0.6348, 0.6966, 0.9279], ["O", 0.4824, 0.4563, 0.6158], ["O", 0.0632, 0.4944, 0.9032], ["N", 0.6019, 0.207, 0.9248], ["Ho", 0.9626, 0.8146, 0.6419], ["O", 0.4255, 0.6444, 0.9088], ["Ho", 0.2952, 0.4629, 0.8136], ["O", 0.4331, 0.6845, 0.8319], ["Ho", 0.3331, 0.0468, 0.7668], ["N", 0.7769, 0.4606, 0.7726], ["Ho", 0.2482, 0.6785, 0.9095], ["Ho", 0.3375, 0.0423, 0.9399], ["Ho", 0.8536, 0.4089, 0.6335], ["O", 0.6935, 0.7374, 0.8626], ["O", 0.4728, 0.1244, 0.8618], ["O", 0.9313, 0.3389, 0.7233], ["Ho", 0.8433, 0.6549, 0.8699], ["O", 0.7434, 0.4168, 0.8732], ["O", 0.0444, 0.6789, 0.6628], ["Ho", 0.9856, 0.3354, 0.9345], ["O", 0.8873, 0.1643, 0.7701], ["O", 0.0129, 0.5951, 0.849], ["Ho", 0.6387, 0.5121, 0.6494], ["O", 0.7922, 0.6126, 0.9646], ["O", 0.5981, 0.0419, 0.6684], ["N", 0.3934, 0.2368, 0.9619], ["N", 0.1106, 0.9266, 0.9674], ["O", 0.8447, 0.2084, 0.6152], ["Ho", 0.947, 0.3825, 0.8653], ["Ho", 0.4757, 0.9592, 0.708], ["O", 0.756, 0.7328, 0.663], ["Ho", 0.6634, 0.7277, 0.8186], ["O", 0.1478, 0.8611, 0.6141], ["O", 0.9631, 0.9962, 0.6179], ["O", 0.2181, 0.5758, 0.792], ["Zr", 0.9802, 0.175, 0.6409], ["O", 0.1927, 0.8414, 0.9164], ["Ho", 0.6644, 0.0351, 0.9353], ["O", 0.1546, 0.249, 0.6632], ["Ho", 0.9896, 0.7305, 0.9407], ["O", 0.668, 0.8511, 0.9602], ["Ho", 0.2187, 0.7052, 0.8284], ["N", 0.3741, 0.6622, 0.6216], ["O", 0.5765, 0.804, 0.6975], ["Ho", 0.7839, 0.2163, 0.6894], ["N", 0.8891, 0.9443, 0.8113], ["Ho", 0.3365, 0.3481, 0.932], ["O", 0.8263, 0.1817, 0.9621], ["O", 0.0473, 0.5369, 0.6122], ["Ho", 0.9611, 0.1938, 0.8126], ["Ho", 0.1757, 0.6772, 0.7561], ["O", 0.466, 0.9644, 0.6179], ["O", 0.5121, 0.5161, 0.8015], ["Ho", 0.5244, 0.8336, 0.6529], ["Ho", 0.9598, 0.0011, 0.7642], ["O", 0.1076, 0.358, 0.8428], ["O", 0.5023, 0.5211, 0.9605], ["N", 0.835, 0.3092, 0.821], ["N", 0.6008, 0.508, 0.7319], ["Ho", 0.6127, 0.1358, 0.8285], ["O", 0.1444, 0.3052, 0.6127], ["N", 0.4483, 0.4437, 0.6773], ["O", 0.2287, 0.907, 0.8293], ["N", 0.3632, 0.0827, 0.6857], ["Ho", 0.5405, 0.3863, 0.7718], ["Ho", 0.5171, 0.789, 0.8701], ["Zr", 0.8779, 0.5132, 0.8088], ["O", 0.8226, 0.6239, 0.617], ["O", 0.3287, 0.7886, 0.6738], ["O", 0.5537, 0.4408, 0.9141], ["Ho", 0.8418, 0.9813, 0.874], ["Ho", 0.3145, 0.44, 0.6406], ["O", 0.8237, 0.66, 0.8233], ["Zr", 0.5564, 0.2767, 0.8907], ["N", 0.3089, 0.8808, 0.7386]]}, "definitions": "The barrier for holes is the channel's valence edge less the insulator's, and that for electrons is the insulator's conduction edge less the channel's. By our own rule, the glass's valence edge passes over one filled level for every 20 anions, which in oxides usually puts it 0.2 to 0.7 eV under the highest, and with nitrogen can put it further. Its conduction edge passes over up to as many empty levels that are spread over fewer than ten atoms.", "run_times": ["r²SCAN and HSE06 on the channel's crystal in our DFT code (4 atoms): 11 s on 16 vCPUs (Intel Xeon).", "melt, quench and vibrations of the glass with PET-MAD, 6 runs (99 atoms): 1,332 to 1,578 s each on 4 vCPUs (AMD EPYC).", "r²SCAN relaxation of the glass in our DFT code, 6 runs (99 atoms): 191 to 826 s each on 16 vCPUs (Intel Xeon).", "levels of the glass in our DFT code, once with HSE06 and twice with dielectric-dependent PBE0, 6 runs (99 atoms): 366 to 598 s each on 16 vCPUs (Intel Xeon).", "melt and quench of the insulator on the channel with PET-MAD, 10 runs (282 atoms): 505 to 1,393 s each on 16 vCPUs (AMD EPYC, Intel Xeon).", "r²SCAN relaxation of the stack in our DFT code, 10 runs (372 atoms): 559 to 1,793 s each on 16 vCPUs (Intel Xeon)."]}